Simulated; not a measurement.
{"formula": "PdZn11In", "space_group": "C2/m", "property": "Bader charges", "method": {"name": "r²SCAN, with Bader's analysis of the density", "program": "our DFT code", "known_error": "In our tests on over 100 crystals, our DFT code's and VASP's mean charges of an element differed by 0.01 e in the median, and by about 0.3 e at most, in perchlorates, where our DFT code's match a calculation with all the electrons."}, "notes": ["Sites are numbered by element in the order of the structure's list, and are given only where an element's atoms differ by 0.05 e or more.", "A Bader charge is not an oxidation state: in a salt it's usually smaller, and in an alloy it also counts how the atoms share the space.", "Our own script averages the atoms' charges, and gives any maximum of the density on a bond between two like atoms of a non-metal or metalloid to those atoms.", "Electrons between the atoms, as in an electride, count as an atom's unless the density has a maximum there."], "values": {"mean_charges_e": {"Pd": -0.71, "Zn": 0.03, "In": 0.33}, "charges_of_unlike_sites_e": {"Zn1": 0.1, "Zn2": -0.08, "Zn3": 0.03, "Zn4": 0.08}, "mean_basin_volumes_Å3": {"Pd": 18.1, "Zn": 14.7, "In": 22.1}}, "structure": {"cell": {"a": 5.203, "b": 13.083, "c": 6.369, "beta": 111.66}, "sites": [["Pd", "2a", 0, 0, 0], ["Zn", "2b", 0, 0.5, 0], ["Zn", "4f", 0.25, 0.25, 0.5], ["Zn", "8j", 0.11, 0.3857, 0.7208], ["Zn", "8j", 0.1626, 0.174, 0.8554], ["In", "2c", 0, 0, 0.5]], "relaxed_in": "r²SCAN", "starting_structure": "a calculated one from the Alexandria database"}, "ground_state": {"method": "r²SCAN", "program": "our DFT code", "energy_above_hull_meV_per_atom": 78, "magnetic_order": "none"}, "run_times": {"this_property": ["Our DFT code, r²SCAN single point with Bader charges (13 atoms, 480 k-points): 20 s on 16 vCPUs (AMD EPYC)."]}}